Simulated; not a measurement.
{"formula": "NbNi3Zn2", "space_group": "P4/mmm", "property": "relaxed structure and formation energy", "method": {"name": "r²SCAN", "program": "dft", "known_error": "On alloys and other crystals with few anions or none in our tests, it missed measured formation enthalpies by 0.05 eV per atom and volumes by 1.5% on average. Its competing phases and elements may have used any of our builds. Put on one zero, their energies agreed within 0.13 meV per atom in nine of ten, but about one magnetic run in fifty ended in another state."}, "notes": ["A learned potential took the relaxation's first steps, and DFT finished it. No distortion of lower symmetry was looked for, except any that an order of spins or orbitals brings, so the crystal may be unstable against one.", "The hull is built from a list of measured and predicted phases of these elements, in the same method. Most of those were relaxed by a learned potential and then loosely by DFT, which in a few left the potential's cell as it was.", "In our tests the cohesive energies of 22 transition metals missed by 0.4 eV per atom on average, and a compound carries its elements' errors in proportion.", "The states at the Fermi level are averaged over about 0.1 eV.", "A label such as Ni1 counts that element's sites, in the structure's order.", "The formation energy is relative to bcc Nb, ferromagnetic fcc Ni and hcp Zn.", "Our list of phases has no other structure of this formula, so none was compared."], "structure": {"cell": {"a": 2.744, "c": 9.863}, "sites": [["Nb", "1a", 0, 0, 0], ["Ni", "1d", 0.5, 0.5, 0.5], ["Ni", "2h", 0.5, 0.5, 0.1885], ["Zn", "2g", 0, 0, 0.3439]], "relaxed_in": "r²SCAN", "before_relaxation": {"source": "a calculated one from the Alexandria database", "space_group": "P4/mmm", "cell": {"a": 2.764, "c": 10.118}, "sites": [["Nb", "1a", 0, 0, 0], ["Ni", "1d", 0.5, 0.5, 0.5], ["Ni", "2h", 0.5, 0.5, 0.1856], ["Zn", "2g", 0, 0, 0.3423]]}}, "values": {"formation_energy_eV_per_atom": -0.231, "energy_above_hull_meV_per_atom": 31, "cohesive_energy_eV_per_atom": 4.12, "band_gap_eV": 0.0, "states_at_fermi_level_per_eV_per_atom": 0.48, "unenhanced_sommerfeld_coefficient_mJ_per_K2_per_mol_of_atoms": 1.14, "density_g_per_cm3": 8.94, "volume_Å3_per_atom": 12.38, "magnetic_order": "none", "dimensions_of_bonding": 3, "is_polar": false, "nearest_neighbours_Å": {"Ni–Zn": 2.47, "Nb–Ni": 2.69}, "neighbours": {"Nb": "8 Ni at 2.69 Å and 4 Nb at 2.74 Å [cuboctahedron]", "Ni1": "8 Zn at 2.48 Å and 4 Ni at 2.74 Å", "Ni2": "4 Zn at 2.47 Å, 4 Nb at 2.69 Å and 4 Ni at 2.74 Å", "Zn": "8 Ni (4 at 2.47 and 4 at 2.48 Å) and 4 Zn at 2.74 Å"}, "shortest_distances_of_other_pairs_Å": {"Nb–Zn": 3.39}, "lowest_mixture_of_other_formulas": [{"formula": "NbNi5Zn2", "space_group": "I4/mmm", "share_of_atoms": 0.8, "formation_energy_eV_per_atom": -0.269, "structure_is_from": "Alexandria"}, {"formula": "NbZn2", "space_group": "P6_3/mmc", "share_of_atoms": 0.2, "formation_energy_eV_per_atom": -0.232, "structure_is_from": "the Materials Project"}], "energy_above_that_mixture_meV_per_atom": 31}, "notes_on_the_results": {"notes": ["No lower state came from starting with parallel or opposed spins."]}, "run_times": {"relaxation_and_ground_state": ["The learned potential PET-OMat, first guess at the structure, which DFT may not use (6 atoms): 12 s on 4 vCPUs (AMD EPYC).", "r²SCAN single point, 14 runs: from 6 s (6 atoms, 512 k-points, light settings) to 32 s (12 atoms, 242 k-points, spin-polarised, light settings) on 4 vCPUs (AMD EPYC), summing to 3.4 min.", "r²SCAN relaxation (6 atoms, 484 k-points, 7 steps): 16 s on 4 vCPUs (AMD EPYC).", "r²SCAN single point with band energies (6 atoms, 588 k-points, bands at 275 k-points): 14 s on 4 vCPUs (AMD EPYC).", "Together these used 16 vCPU-minutes."]}}